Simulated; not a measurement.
{"formula": "C4H14F5InN2", "space_group": "Ibam", "property": "Seebeck coefficient against doping and temperature", "of": {"carriers": "holes"}, "method": {"name": "Boltzmann equation at a constant relaxation time, on HSE06's bands with spin–orbit coupling", "program": "The DFT code and BoltzTraP2 26.3.1", "known_error": "In our only tests with gaps over 1 eV in r²SCAN, on three oxides and TiCoSb, whose gaps reach 2.2 eV, it fell short of all 14 measured coefficients, typically by a third. Our tests had bands that were fitted to HSE06's levels at fewer k-points."}, "notes": ["Each mass is that of one parabolic band with as many holes and the same conductivity or Seebeck coefficient.", "The values without an axis are for grains of all orientations side by side.", "While one sign of carrier conducts, the coefficient depends on how the relaxation time changes with energy, and not on its length. The second set of values has scattering in proportion to the density of states, which in doped crystals missed measurements by more, nearly always falling short, and sometimes had the wrong sign.", "Doping only moves the Fermi level in the static crystal's bands, which is crude at 10²¹ per cm³. Phonon drag and polarons are left out, and whether the crystal can be so doped or so heated isn't calculated.", "The remaining notes are on the crystal's structure and ground state.", "The gap in r²SCAN+rVV10 is typically 20 to 30% too narrow, by our tests."], "caution": "Some of these results are doubtful; see the notes after them.", "values": {"net_doping_per_cm3": [1e+18, 1e+19, 1e+20, 1e+21], "seebeck_coefficient_microvolt_per_K": {"300 K": [768, 570, 372, 174], "600 K": [814, 615, 417, 217], "900 K": [838, 639, 441, 241]}, "seebeck_coefficient_with_scattering_by_density_of_states_microvolt_per_K": {"300 K": [782, 584, 386, 193], "600 K": [826, 628, 429, 228], "900 K": [841, 643, 444, 242]}, "seebeck_coefficient_by_axis_microvolt_per_K": {"a": {"300 K": [820, 622, 424, 233], "600 K": [857, 659, 460, 257], "900 K": [864, 666, 467, 264]}, "b": {"300 K": [708, 510, 310, 103], "600 K": [795, 596, 399, 212], "900 K": [873, 674, 477, 288]}, "c": {"300 K": [762, 563, 364, 161], "600 K": [790, 591, 392, 189], "900 K": [809, 611, 412, 210]}}, "conductivity_over_relaxation_time_1e18_per_ohm_m_s": {"300 K": [0.0023, 0.023, 0.23, 2.1], "600 K": [0.0019, 0.019, 0.19, 1.8], "900 K": [0.0016, 0.016, 0.16, 1.6]}, "conductivity_over_relaxation_time_by_axis_1e18_per_ohm_m_s": {"a": {"300 K": [0.0016, 0.016, 0.16, 1.7], "600 K": [0.002, 0.02, 0.2, 2.1], "900 K": [0.002, 0.02, 0.2, 2.1]}, "b": {"300 K": [0.00089, 0.0089, 0.086, 0.64], "600 K": [0.0005, 0.005, 0.049, 0.43], "900 K": [0.00045, 0.0045, 0.045, 0.43]}, "c": {"300 K": [0.0044, 0.044, 0.44, 4.1], "600 K": [0.0032, 0.032, 0.32, 3.0], "900 K": [0.0024, 0.024, 0.24, 2.3]}}, "fermi_level_below_the_valence_band_top_eV": {"300 K": [-0.18, -0.12, -0.06, 0.01], "600 K": [-0.4, -0.28, -0.16, -0.03], "900 K": [-0.63, -0.45, -0.27, -0.09]}, "conductivity_mass_in_electron_masses": {"300 K": [12, 12, 12, 13], "600 K": [15, 15, 15, 15], "900 K": [17, 17, 17, 18]}, "seebeck_mass_in_electron_masses": {"300 K": [8.4, 8.4, 8.3, 7.6], "600 K": [6.0, 6.0, 5.9, 5.5], "900 K": [4.8, 4.8, 4.8, 4.5]}, "highest_power_factor_over_relaxation_time_1e10_W_per_m_K2_s": {"300 K": 6.4, "600 K": 8.6, "900 K": 9.2}, "doping_at_that_power_factor_per_cm3": {"300 K": 9e+20, "600 K": 1e+21, "900 K": 1e+21}, "seebeck_coefficient_at_that_power_factor_microvolt_per_K": {"300 K": 184, "600 K": 217, "900 K": 241}, "gap_of_these_bands_eV": 7.48}, "structure": {"cell": {"a": 9.047, "b": 11.258, "c": 8.484}, "sites": [["N", "8j", 0.2136, 0.2832, 0], ["H", "8j", 0.205, 0.1929, 0], ["H", "16k", 0.0065, 0.3044, 0.1047], ["H", "16k", 0.1392, 0.4999, 0.1037], ["H", "16k", 0.2302, 0.1896, 0.3991], ["In", "4a", 0, 0, 0.25], ["C", "8j", 0.0641, 0.337, 0], ["C", "8j", 0.0761, 0.4713, 0], ["F", "4c", 0, 0, 0], ["F", "16k", 0.1604, 0.1296, 0.2414]], "relaxed_in": "r²SCAN+rVV10", "starting_structure": "a measured one from the Crystallography Open Database"}, "ground_state": {"method": "r²SCAN+rVV10", "program": "dft", "energy_above_hull_meV_per_atom": 51, "magnetic_order": "none"}, "notes_on_the_results": {"notes": ["The holes are so heavy that they may hop rather than move in bands, which the calculation assumes.", "HSE06's levels were calculated at every k-point. A rough fit to them, from r²SCAN's bands, served only to choose the first of those k-points.", "The bands have a gap of 7.48 eV, against a gap of 6.31 eV in r²SCAN with spin–orbit coupling.", "Within 0.3 eV of their top, the valence bands have maxima at the zone-boundary point k = (0, 1, 0) (one valley), at the zone-boundary point k = (0, 0.5, 0.5) (one valley, 0.07 eV lower), at the zone-boundary point k = (0, 1, 0) (one valley, 0.17 eV lower) and at the zone-boundary point k = (0, 1, 0) (one valley, 0.24 eV lower). Here k is in the reciprocal axes of the conventional cell. Valleys with a barrier of under 15 meV between them count as one. Where two bands cross, the interpolation can make the crossing look like a valley.", "The sums count the calculated bands' states within 1.2 eV of the band edges, with BoltzTraP2's limit on the Fermi function's argument (fd._FD_XMAX) set to 60. For the second set, our script finds the mean squared velocity at each energy in bins of 0.005 meV, on up to eight randomly shifted k-meshes.", "BoltzTraP2 interpolated the bands from 86 k-points that symmetry leaves distinct, and misses further points near the edges by about 1 meV. As a check, the sums were repeated with those further points in the interpolation, with other random shifts. That changes the given tables of Seebeck coefficients and conductivities by 1% or less, with a coefficient's size taken as at least 86 μV/K and at most 500.", "The highest power factor is sought among the dopings of 10¹⁷ to 10²¹ per cm³ that give the coefficient the carriers' own sign, and leave the Fermi level within 0.5 eV of the gap. At 600 and 900 K it is still rising at one of those limits."]}, "run_times": {"this_property": ["r²SCAN single point (52 atoms, 3×3×3 k-mesh): 11 s on 4 vCPUs (AMD EPYC).", "r²SCAN single point (52 atoms, 96 k-points): 11 s on 16 vCPUs (AMD EPYC).", "r²SCAN single point with band energies, 2 runs (52 atoms, 3×3×3 k-mesh): 16 s (bands at 15 k-points) and 18 s (bands at 56 k-points) on 16 vCPUs.", "r²SCAN+SOC single point with band energies, 5 runs (52 atoms, 3×3×3 k-mesh): from 15 s (bands at 5 k-points) to 89 s (bands at 56 k-points) on 16 vCPUs (Intel Xeon), summing to 3.9 min.", "Gaussian-process model of a hybrid's correction to the bands, 4 runs: 1 to 2 s each on 4 vCPUs (AMD EPYC), summing to 6 s.", "HSE06+SOC single point with band energies, 4 runs (52 atoms, 2×2×2 k-mesh, light settings): from 2.2 min (bands at 12 k-points) to 3.4 min (bands at 9 k-points) on 32 vCPUs (Intel Xeon), summing to 11 min.", "HSE06+SOC single point with band energies, 2 runs (52 atoms, 2×2×2 k-mesh, light settings): 23 min (bands at 64 k-points) and 28 min (bands at 63 k-points) on 32 vCPUs (Intel Xeon).", "BoltzTraP2, band interpolation and Boltzmann transport, 2 runs (52 atoms, 24 bands): 31 s (118 irreducible k-points) and 32 s (86 irreducible k-points) on 4 vCPUs (Intel Xeon).", "BoltzTraP2, band interpolation and search for valleys (52 atoms, 24 bands, 86 irreducible k-points): 2 s on 4 vCPUs (Intel Xeon).", "Together these used 35 vCPU-hours."]}}